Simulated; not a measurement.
{"formula": "La2Mn3FeGe4", "space_group": "P-4m2", "property": "plasma frequency and Fermi velocity", "method": {"name": "r²SCAN", "program": "The DFT code and BoltzTraP2 26.3.1", "known_error": "In our tests on 28 metals, its plasma frequencies missed the measured ones by 13% in the median and were mostly too high, most of all in the magnets Fe and FeSn, at 1.7 and 2.6 times the measured."}, "notes": ["BoltzTraP2 interpolated the bands from 272 irreducible k-points. The sums over the Fermi surface are at 300 K, without spin–orbit coupling, averaged over magnetic domains. The plasma frequency is Drude's, unscreened. All electrons are taken to have one mean free path λ, which isn't calculated. Correlations that make electrons heavier are left out.", "These are the figures of the magnetic order that is given, and can change much with that order.", "The remaining notes are on the crystal's structure and ground state.", "r²SCAN puts the magnetic metals Cr, Fe and Co too low in energy beside many of their compounds, so one that has been made can seem unstable, most of all where that element is among its competing phases.", "r²SCAN can give a metal moments that are too large, or that the real one lacks, and can choose the wrong order."], "caution": "The crystal's structure or ground state is in some doubt; see the notes after the results.", "structure": {"cell": {"a": 4.226, "c": 10.853}, "sites": [["La", "2g", 0, 0.5, 0.2553], ["Mn", "1a", 0, 0, 0], ["Mn", "1b", 0.5, 0.5, 0], ["Mn", "1c", 0.5, 0.5, 0.5], ["Fe", "1d", 0, 0, 0.5], ["Ge", "2g", 0, 0.5, 0.6212], ["Ge", "2g", 0, 0.5, 0.8671]], "relaxed_in": "r²SCAN", "starting_structure": "a guess, made by putting other elements into another crystal's structure, and relaxing or resizing it with learned potentials"}, "values": {"plasma_frequency_eV": 1.16, "rms_fermi_velocity_1e5_m_per_s": 1.71, "resistivity_times_mean_free_path_1e-16_ohm_m2": 70.5, "lowest_plasma_frequency_eV": 0.61, "highest_plasma_frequency_eV": 1.36, "resistivity_times_mean_free_path_along_best_axis_1e-16_ohm_m2": 51.0, "resistivity_times_mean_free_path_along_worst_axis_1e-16_ohm_m2": 300}, "ground_state": {"method": "r²SCAN", "program": "dft", "energy_above_hull_meV_per_atom": 21, "magnetic_order": "antiferromagnetic", "kind_of_order_is_decided_in_this_method": false}, "notes_on_the_results": {"notes": ["The plasma frequency is 1.36 eV in the ab plane and 0.61 along c, with a root mean square of 1.16. On their own k-mesh, these sums have 0.34 states per eV and atom at the Fermi level.", "The resistivity times λ is 51.0 × 10⁻¹⁶ Ω m² in the ab plane and 300 along c, with a harmonic mean of 70.5.", "The remaining notes are on the crystal's structure and ground state.", "The magnetic order is undecided, since the lowest states are too close to rank with confidence.", "In its magnetic order, a distortion shifts atoms by up to 0.03 Å, which is averaged out in the structure that is given."]}, "run_times": {"this_property": ["r²SCAN single point with band energies, 5 runs (20 atoms, 288 k-points, spin-polarised): from 98 s (bands at 55 k-points) to 5.2 min (bands at 320 k-points) on 16 vCPUs (AMD EPYC), summing to 18 min.", "BoltzTraP2, band interpolation and Boltzmann transport, 3 runs (20 atoms, 22 bands): from 4 s (55 irreducible k-points) to 5 s (272 irreducible k-points) on 4 vCPUs (Intel Xeon), summing to 13 s.", "Together these used 4.8 vCPU-hours."]}}